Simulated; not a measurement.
{"property": "capture of carriers at a defect's level", "host": "hexagonal La₂O₃", "formula": "La2O3", "space_group": "P-3m1", "defect": "N on a site of O", "symbol": "N_O", "level": "(+3/+2)", "series": ["Capture at the levels of N_O in hexagonal La₂O₃", "Capture at the (+3/+2) level of N_O in hexagonal La₂O₃, alone and with a neighbouring defect", "Capture at the (+3/+2) level of defects on a site of O in hexagonal La₂O₃", "Capture at the (+3/+2) level of N on an anion's site, in several hosts"], "method": "Every value is calculated by DFT, and not measured, in our plane-wave PAW DFT code. Each is under its method's name: the screened hybrid HSE06; DD-r²SCAN, which is r²SCAN with a share of 1/ε∞ = 0.225 of unscreened exact exchange; the middle-range hybrid HISS; or plain r²SCAN, whose gap is too narrow. The cell has 120 sites, on r²SCAN's lattice, with one mean-value k-point and smooth cutoffs centred on 510 eV (HSE06 and HISS) and 540 eV (DD-r²SCAN and r²SCAN). Each charge's start came from a search of many sites, shapes and spins in r²SCAN and HSE06, on an earlier build. HSE06 relaxed those starts. To find two states that a downhill path joins, one charge's structure is then given the other charge and relaxed. Each method relaxed both states at those spins, and followed each along the line through the minima, with closed shells kept unpolarised. Lower electronic states were searched for at both minima's structures, and not at the other points. The points take a looser SCF tolerance than the default, which moved a test's energy by under 0.2 meV. Where the carrier leaves its orbital on the defect, the difference of the two curves is extended as a straight line. Levels have Kumagai and Oba's correction (Phys. Rev. B 89, 195205), and count from that method's own band edges. The ions beyond the cell are added, as a second vibration that a point charge displaces, to the relaxation energies, Huang–Rhys factors, light, barriers and cross-sections. Cross-sections follow Alkauskas, Yan and Van de Walle (Phys. Rev. B 90, 075202), on each method's anharmonic curves. All take HSE06's electron–phonon coupling with the bands within 26 meV of the edge, uncorrected for the cell's charge, and a point charge's Sommerfeld factor at HSE06's harmonic mean mass. That analysis is by our own code. There is no spin–orbit coupling, dispersion term, vibrational entropy or narrowing of the gap by vibrations.", "lab_check": {"result": "This kind missed most of the marks that were set before it was compared with measurements. Only its levels passed. The figures are HSE06's, mostly for Si, Ge and GaN, and no gate oxide or silicon nitride was checked.", "levels": "Passed in HSE06 and DD-r²SCAN, and missed in the other two. 55 of 57 were found, and missed by 0.13 eV on average (10% of the gap), and by up to 0.67. DD-r²SCAN's missed by 0.13, HISS's by 0.18 and r²SCAN's by 0.28. Differences within a host missed by 0.14 eV, which is 90% of their mean size, though those over 0.2 eV had the right sign in 93% of pairs. The only three in oxides (Ga₂O₃ and ZnO) were all about 0.4 eV too shallow (34 to 71% of their depth). HSE06's gaps of GaN and AlN are 8% too narrow, and the other hybrids' 5 to 16% too wide. Oxides' gaps may be further off.", "relaxation_energies": "Missed. 20 were too large by 0.17 eV on average (53% of the measured mean), as an offset and not a factor, and the other hybrids' were larger still. In GaN about 0.07 eV of that comes from how the measured ones are defined. Changes within a host were good to 28%, and those over 0.1 eV had the right sign in 96% of pairs. Ten phonon energies were 37% too low, largely as they leave out the ions beyond the cell.", "light": "Missed. All 16 energies were too low, by 0.45 eV on average (17%; DD-r²SCAN's missed by 12% and HISS's by 11%) and by up to 1.3 in ZnO, though changes over 0.2 eV within a host all had the right sign. Ten widths in GaN were within 11% on average, but their order was unreliable.", "cross_sections": "Missed badly. 30 of 44 got a value. The 16 that release under three times their relaxation energy were off by a median factor of 10, and by up to 10⁵. The other 14 were off by a median factor of about 6,000, and by up to 10¹⁰ or more, nearly all too low, as were all 7 at attractive centres.", "barriers": "Missed. The cross-sections' own had a value for only 11, which missed by 0.02 eV on average, or as much as their size. Of the 16 classical barriers on the curves, 8 were under 0.1 eV, and the rest were 0.12 to 2.3 eV. So a high barrier or a small cross-section here doesn't show that the real capture is slow."}, "known_error": "A random sample, of 69 levels of 25 defects, was repeated in HSE06 in a cell about twice as large, at one k-point. In gaps over 2 eV the levels moved by 0.3% of the gap on average, the relaxation energies by 1.5% of their mean and the barriers by 5% of theirs. In narrower gaps those were 1.3%, 7% and 27%, the last mostly in a few cases. Cross-sections typically moved under twofold, but at worst by over 10⁵ (in Ge). By the later, fuller set of those repeats, about one in nine distances between the minima, and one in seven Huang–Rhys factors, moved by 10% or more. Searching 26 crossings in all coordinates changed their barriers by about 20% of their mean, and lowered 5 by over 0.1 eV. In a small cell, VASP's HSE06 repeated 172 sums of the two relaxation energies to 0.3% of their mean in the wider gaps, and to 0.5% in the narrower. In one more it ended in another electronic state, and was 55% higher. A barrier that rests on an extended curve is rough. Searching 61 defects again, with three times the random moves, found a lower state at 7 of their 183 stable charges (4%).", "definitions": "Q is the mass-weighted distance along the straight line from the higher charge's minimum (x = 0) to the lower's (x = 1). A charge's relaxation energy is its energy at the other's structure above its own minimum. Its phonon energy is from the cell's curvature along Q about that minimum, and its Huang–Rhys factor counts the phonons in its relaxation. A barrier on the curves is the least classical energy at which the two states meet, with the carrier at its band's edge. Tunnelling or a crossing off the line can make a real activation energy far lower, and a repulsive centre's field adds to it. Marcus's is (released − λ)²/4λ, for the mean relaxation energy λ, where the two are within twofold. A capture is inverted if it releases more than the final charge's relaxation energy. Light's energies are vertical ones, between the level and that band's edge. They're given where they lie in the gap and both charges keep the carrier on the defect, and don't show that it glows. A width is at half height, for a Gaussian. It takes one vibration along the line for all those in the cell, and so is narrower than they would give wherever soft and stiff ones both take part. A cross-section is for direct capture by many phonons alone, into one final structure, and is the coefficient over √(3kT/m), with the density-of-states mass. It leaves out capture through excited or hydrogen-like states, other vibrations, Auger capture and light, so a real one can be far larger. The carrier is taken to be in its band, though many oxides trap holes by themselves. A host's atom between the sites, with an empty site beside it, has sometimes just swung aside by about 1 Å, with its bonds whole. A small v is a vacancy.", "notes_with_values_in_HSE06_unless_they_name_another_method": ["In this host HSE06 traps a hole with no defect, about 0.29 eV from its band's edge. So a defect binds one only by as much as its level is deeper than that."], "band_gap_eV": {"HSE06": 5.24, "DD-r²SCAN": 6.03, "HISS": 5.89, "r²SCAN": 4.23}, "level_above_valence_band_eV": {"HSE06": 1.6, "DD-r²SCAN": 2.03, "HISS": 2.08, "r²SCAN": 0.88}, "distance_between_the_minima_u½Å": {"HSE06": 4.62, "DD-r²SCAN": 4.32, "HISS": 4.37, "r²SCAN": 4.13}, "longest_move_of_an_atom_Å": {"HSE06": 0.39, "DD-r²SCAN": 0.39, "HISS": 0.37, "r²SCAN": 0.4}, "part_of_each_relaxation_energy_from_ions_beyond_the_cell_eV": 0.31, "states": [{"charge": 3, "net_spin_μB": 2, "structure_in_HSE06": "One N lies on a 6-fold site of O, with 1 O at 1.24 Å and 6 La at 2.73 to 3.13 Å. A 4-fold site of O is empty, 3.37 Å from the N. Of the host's other atoms, these have drawn apart: La–O from 2.73 to 3.61 Å and La–O from 2.73 to 3.63 Å.", "relaxation_energy_eV": {"HSE06": 1.32, "DD-r²SCAN": 1.38, "HISS": 1.45, "r²SCAN": 1.07}, "phonon_energy_meV": {"HSE06": 21, "DD-r²SCAN": 24, "HISS": 24, "r²SCAN": 22}, "Huang_Rhys_factor": {"HSE06": 52.0, "DD-r²SCAN": 50.0, "HISS": 53.0, "r²SCAN": 40.0}}, {"charge": 2, "net_spin_μB": 1, "structure_in_HSE06": "A 4-fold site of O is empty, 3.10 Å from the N and 1.83 Å from the O.", "relaxation_energy_eV": {"HSE06": 1.29, "DD-r²SCAN": 1.35, "HISS": 1.38, "r²SCAN": 1.18}, "phonon_energy_meV": {"HSE06": 20, "DD-r²SCAN": 21, "HISS": 22, "r²SCAN": 20}, "Huang_Rhys_factor": {"HSE06": 55.0, "DD-r²SCAN": 53.0, "HISS": 55.0, "r²SCAN": 47.0}}], "electron_capture": {"reaction": "N_O(+3) + e⁻ → N_O(+2)", "centre": "attractive", "energy_released_eV": {"HSE06": 3.64, "DD-r²SCAN": 4.0, "HISS": 3.81, "r²SCAN": 3.34}, "barrier_rests_on_an_extended_curve_in": "HSE06, DD-r²SCAN, HISS and r²SCAN", "Marcus's_barrier_eV": {"HSE06": 1.04, "DD-r²SCAN": 1.27, "HISS": 1.02, "r²SCAN": 1.1}, "emitted_light_eV": {"HSE06": 2.35, "DD-r²SCAN": 2.65, "HISS": 2.43, "r²SCAN": 2.17}, "its_width_at_0_K_eV": {"HSE06": 0.46, "DD-r²SCAN": 0.48, "HISS": 0.48, "r²SCAN": 0.45}, "absorbed_light_that_frees_the_carrier_eV": {"HSE06": 4.95, "DD-r²SCAN": 5.38, "HISS": 5.26}, "doubts_on_the_cross_section": "An attractive centre often captures much faster through its hydrogen-like states.", "direct_multiphonon_cross_section_at_300_K_cm²": {"HSE06": "under 1e-24", "DD-r²SCAN": "under 1e-24", "HISS": "under 1e-24", "r²SCAN": "under 1e-24"}, "in_HSE06": {"coupling_eV_per_u½Å": 0.0091, "coupling_taken_at": "N_O(+2)", "Sommerfeld_factor_at_300_K": 19.0}}, "hole_capture": {"reaction": "N_O(+2) + h⁺ → N_O(+3)", "centre": "repulsive", "energy_released_eV": {"HSE06": 1.6, "DD-r²SCAN": 2.03, "HISS": 2.08, "r²SCAN": 0.88}, "barrier_on_the_curves_eV": {"HSE06": 0.02, "DD-r²SCAN": 0.09, "HISS": 0.08, "r²SCAN": 0.01}, "Marcus's_barrier_eV": {"HSE06": 0.02, "DD-r²SCAN": 0.08, "HISS": 0.08, "r²SCAN": 0.01}, "emitted_light_eV": {"HSE06": 0.28, "DD-r²SCAN": 0.66, "HISS": 0.63}, "its_width_at_0_K_eV": {"DD-r²SCAN": 0.47, "HISS": 0.49}, "absorbed_light_that_frees_the_carrier_eV": {"HSE06": 2.89, "DD-r²SCAN": 3.38, "HISS": 3.46, "r²SCAN": 2.06}, "direct_multiphonon_cross_section_at_300_K_cm²": {"HSE06": 5e-18, "DD-r²SCAN": 5.2e-19, "HISS": 7.9e-19, "r²SCAN": 4.5e-18}, "its_range_among_the_hybrids_in_decades": 1.0, "in_HSE06": {"coupling_eV_per_u½Å": 0.012, "coupling_taken_at": "N_O(+3)", "Sommerfeld_factor_at_300_K": 0.0007, "coefficient_at_300_K_cm³_per_s": 3.9e-11, "cross_section_cm²": {"150 K": 4.8e-19, "450 K": 1.4e-17}, "its_activation_energy_near_300_K_eV": 0.07}}, "agreement_between_methods": {"the_level_lies": {"in the gap's lower half": "HSE06, DD-r²SCAN, HISS and r²SCAN"}, "the_lower_barrier_on_the_curves_is": {"the hole's": "HSE06, DD-r²SCAN, HISS and r²SCAN"}, "the_electron's_capture_is": {"inverted": "HSE06, DD-r²SCAN, HISS and r²SCAN"}, "the_hole's_capture_is": {"inverted": "HSE06, DD-r²SCAN and HISS", "not inverted": "r²SCAN"}, "range_of_λ_among_the_hybrids_as_percent_of_its_mean": 8}, "atoms_in_HSE06": {"orbital_that_takes_the_carrier": "By Löwdin's projections at x = 0.5 and one k-point, which can make like atoms differ, it has 52% on N1 (mostly p) and 20% on O1 (mostly p), and 1% on the half of the atoms that is furthest from the defect.", "bonds_and_near_distances_that_change_most_Å_from_+3_to_+2": ["La3–N1 3.131 → 2.833", "La2–N1 3.119 → 2.833", "La9–O6 3.039 → 2.764", "O6–La3 2.545 → 2.812", "La8–O5 3.060 → 2.799", "O5–La2 2.535 → 2.783"], "columns": "atom | place at x = 0, in Å from the defect's middle | move to x = 1, in Å | moments at x = 0 and 1, in μB | Bader charges likewise", "nearest_atoms": ["N1 | -1.09 0.63 1.13 | 0.17 -0.09 -0.19 | 1.10 0.61 | -0.14 -0.61", "O1 | -0.16 0.10 0.49 | 0.31 -0.18 -0.14 | 0.55 0.22 | -0.73 -0.88", "La1 | 3.16 -1.81 -0.36 | 0.01 -0.01 0.01 | 0.00 0.00 | 2.12 2.12", "O2 | 2.88 -1.65 -2.71 | -0.01 0.00 0.01 | 0.00 0.00 | -1.41 -1.41", "La2 | -1.05 -2.06 -0.45 | -0.05 0.11 0.05 | 0.03 0.01 | 2.11 2.11", "La3 | 1.27 1.95 -0.45 | -0.12 -0.01 0.05 | 0.03 0.01 | 2.11 2.11", "La4 | 1.10 -0.61 -3.83 | -0.03 0.00 0.02 | 0.00 0.00 | 2.13 2.13", "O3 | -0.74 -1.75 -2.77 | -0.03 0.03 0.01 | 0.00 0.00 | -1.41 -1.41", "O4 | 1.15 1.54 -2.77 | -0.04 0.00 0.01 | 0.00 0.00 | -1.41 -1.41", "La5 | -2.95 1.71 -0.55 | 0.06 -0.03 0.02 | 0.05 0.04 | 2.13 2.14", "La6 | -0.91 2.90 2.66 | 0.03 -0.05 -0.06 | 0.05 0.01 | 2.13 2.12", "La7 | -2.97 -0.65 2.66 | 0.06 0.00 -0.06 | 0.05 0.01 | 2.13 2.13", "O5 | 1.05 -2.70 0.82 | 0.10 -0.19 0.13 | 0.01 0.00 | -1.46 -1.47", "O6 | 2.90 0.47 0.82 | 0.22 0.00 0.14 | 0.01 0.00 | -1.46 -1.47", "La8 | 3.14 -4.07 2.59 | -0.04 0.00 -0.01 | 0.00 0.00 | 2.13 2.14", "La9 | 5.10 -0.65 2.59 | -0.03 0.04 0.00 | 0.00 0.00 | 2.14 2.14"]}, "curves_in_HSE06": {"columns": "x | Q in u½Å | the cell's energy in eV above its own minimum, of N_O(+3) | of N_O(+2). Brackets mark a point that the curve leaves out, as one charge's electrons are changing their state there or before it, and a dash one that wasn't obtained.", "points": ["-1.38 | -6.38 | 2.609 | –", "-1.03 | -4.77 | 1.412 | –", "-0.69 | -3.20 | 0.615 | (2.838)", "-0.35 | -1.63 | 0.154 | 1.824", "0.00 | 0.00 | 0.000 | 0.982", "0.25 | 1.16 | 0.071 | 0.549", "0.50 | 2.31 | 0.273 | 0.243", "0.75 | 3.47 | 0.592 | 0.061", "1.00 | 4.62 | 1.009 | 0.000", "1.38 | 6.38 | 1.762 | 0.142", "1.78 | 8.22 | (2.438) | 0.608", "2.17 | 10.03 | – | 1.414", "2.57 | 11.87 | – | 2.617"]}, "host_crystal": {"primitive_cell_Å": ["3.9352 0.0000 0.0000", "-1.9676 3.4080 0.0000", "0.0000 0.0000 6.1270"], "supercell_matrix": [[2, 4, 0], [2, -2, 0], [-1, -2, -2]], "nearest_image_Å": 13.6, "means_over_directions_in_r²SCAN": {"optical_permittivity": 4.45, "static_permittivity": 26.2, "mean_longitudinal_optical_phonon_meV": 64}, "masses_of_one_band_and_valley_in_HSE06": {"electron": {"density_of_states": 1.0, "harmonic_mean": 1.0}, "hole": {"density_of_states": 2.3, "harmonic_mean": 1.9}}}, "notes_on_the_results": {"notes_with_values_in_HSE06_unless_they_name_another_method": ["N_O(+3) is never the lowest charge (a negative U), by at least 0.05 eV: +4 and +2 are equal at 1.65 eV from the valence band's edge."]}, "run_times": ["HSE06 relaxation and search for lower electronic states in our DFT code, 3 runs (120 atoms): 24 to 45 s each on one H100.", "HSE06 in our DFT code: both charges' relaxations, the points of both curves, and the searches for lower electronic states (120 atoms): 210 s on one H100.", "HSE06 relaxation of the perfect supercell, and band edges in the primitive cell, in our DFT code (120 atoms): 19 s on one H200.", "HSE06 electron–phonon couplings with the band edges in our DFT code (120 atoms): 245 s on one H100.", "DD-r²SCAN in our DFT code: both charges' relaxations, the points of both curves, and the searches for lower electronic states (120 atoms): 337 s on one H100.", "DD-r²SCAN relaxation of the perfect supercell, and band edges in the primitive cell, in our DFT code (120 atoms): 19 s on one H200.", "HISS in our DFT code: both charges' relaxations, the points of both curves, and the searches for lower electronic states (120 atoms): 307 s on one H100.", "HISS relaxation of the perfect supercell, and band edges in the primitive cell, in our DFT code (120 atoms): 31 s on one H200.", "r²SCAN in our DFT code: both charges' relaxations, the points of both curves, and the searches for lower electronic states (120 atoms): 1,374 s on 32 vCPUs (AMD EPYC 9755).", "r²SCAN relaxation of the perfect supercell, and band edges in the primitive cell, in our DFT code (120 atoms): 18 s on 32 vCPUs (AMD EPYC)."]}